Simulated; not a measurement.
{"property": "XPS core-level shifts at a defect", "host": "hexagonal La₂O₃", "formula": "La2O3", "space_group": "P-3m1", "defect": "Ge on a site of La next to a vacancy of O", "symbol": "Ge_La–v_O(+3)", "charge": 3, "series": ["Core-level shifts of Ge in hexagonal La₂O₃", "Core-level shifts of the host's atoms around a guest on a site of La next to a vacancy of O in hexagonal La₂O₃"], "method": "Every value is calculated by DFT, and not measured, in the plane-wave PAW program VASP 6.6.1. The cell has 120 sites, on a lattice from r²SCAN in our DFT code, with one mean-value k-point, a cutoff of 410 eV, a finer grid for the density than usual and the PAW files Ge_d_GW, La and O. The start is the lowest state of this charge in an earlier search of many sites, shapes and spins, in r²SCAN and HSE06. Its relaxation is in the meta-GGA r²SCAN, as a closed shell. That state's bonds, charges and core levels are used to choose at most three atoms, within 5.5 Å of the defect. On that structure, r²SCAN, the screened hybrid HSE06 and the GGA PBEsol give each one's binding energy as the difference of two total energies (ΔSCF), without and with a whole core hole. Its electron leaves the cell, the valence electrons relax, and the atoms and the other core electrons are held. The hole has no spin, and there is no spin–orbit coupling. Such an energy holds a constant of the PAW file, so only its shift is given, from a reference in the same supercell. Our own code aligns each cell with the perfect one by its far atoms' core levels, and takes out the potential of a charged defect's images, as Kumagai and Oba's point charges (Phys. Rev. B 89, 195205) in the crystal's calculated static permittivity. Bader charges are from critic2, with the smooth valence density summed in the whole density's basins, so they can differ from all-electron ones. The warm-ups start from neutral atoms' density, which in a charged cell draws a harmless warning from VASP's mixer (BRMIX).", "definitions": "A positive shift is to a higher binding energy. It's that between two peaks of one sample, with one Fermi level, in the limit of few defects. A defect that moves the Fermi level also moves all the peaks together, which isn't counted. A charged defect's own potential is counted, with no screening by free carriers or by a nearby defect of the other sign. The initial-state part is from the Kohn–Sham core level in the ground state, and the screening part is the rest, which is negative where the electrons screen the hole better than at the reference. The final state is the one that an SCF with a closed shell reached, and there are no satellites, widths or intensities. Few atoms lie beside a dilute defect, so a shift doesn't show that its peak could be seen. A small v is a vacancy.", "lab_check": "This method missed its lab check, whose mark was a mean miss of 25%. On 36 shifts of a host's atom with one or two known bonds changed, r²SCAN's mean miss was 0.63 eV, or 56% of the measured shifts' mean size (59% in HSE06 and 52% in PBEsol). Of the 34 that were measured at 0.3 eV or more, it gave 33 the right sign and 1 almost no shift, but it gave the smaller shift of Si–H in silicon the wrong sign. All are lines of O, C, Si, Ge or As, so no metal's line was checked, and none was measured at a lone defect in a bulk crystal. They are of the same bond at a surface, at an interface or in a film, where its strain, screening and charge differ. Our shift was too large in 13 of the 14 where our defect was charged (mostly O–H), and too small in 15 of the 22 where it was neutral. On 6 shifts between two forms of a guest, mostly in heavily doped or implanted samples, r²SCAN's mean miss was 2.55 eV (89%), with every sign right. Most of that miss is from two shifts in SiO₂ between forms of opposite charge, which it made about 2.5 times too large.", "known_error": "In our tests in r²SCAN, a cell about twice as large moved 35 shifts at 16 charged defects by a mean 0.02 eV (1.5% of their mean size) and at most 0.08, and 12 shifts at 6 neutral ones by a mean 0.04 eV (6%) and at most 0.15, at a deep defect in silicon. A cutoff of 600 eV with harder PAW files for the light elements moved 20 shifts by a mean 0.01 eV (0.7%). Like atoms' core levels in the perfect cells differ by up to 0.04 eV, and mostly by under 0.01, so a shift of under 0.1 eV means little. Searching 61 defects again, with three times the random moves, found a lower state at 7 of their 183 stable charges (4%).", "lines": [{"line": "Ge 2p", "atom": "Ge2", "which": "the defect's own Ge", "neighbours_in_r²SCAN": "4 O at 1.78 to 1.80 Å", "Bader_charge_in_r²SCAN_e": 2.37, "against": "the line of Ge_La(+1) in the same crystal", "shift_eV": {"r²SCAN": 0.11, "HSE06": 0.12, "PBEsol": 0.11}, "agreement_between_methods": "The three methods agree on the sign. They span 0.01 eV, or 9% of their mean size.", "parts_in_r²SCAN_eV": {"initial_state": 0.1, "screening": 0.01}, "alignment_and_images_included_in_r²SCAN_eV": 0.19, "reference_sites_in_r²SCAN": [{"neighbours": "4 O at 1.77 to 1.82 Å", "Bader_charge_e": 2.36}]}, {"line": "O 1s", "atom": "O3", "which": "the O whose bonds the defect changes most, or one of several such, which is on or near a site of its own, 1.8 Å from the nearest part of the defect", "neighbours_in_r²SCAN": "1 Ge at 1.78 Å and 3 La at 2.52 to 2.90 Å", "Bader_charge_in_r²SCAN_e": -1.35, "against": "the line of O on the same kind of site in the perfect crystal", "shift_eV": {"r²SCAN": 1.48, "HSE06": 1.54, "PBEsol": 1.35}, "shift_from_the_mean_line_of_all_its_sites_eV": {"r²SCAN": 1.61, "HSE06": 1.67, "PBEsol": 1.48}, "agreement_between_methods": "The three methods agree on the sign. They span 0.19 eV, or 13% of their mean size.", "parts_in_r²SCAN_eV": {"initial_state": 1.26, "screening": 0.22}, "alignment_and_images_included_in_r²SCAN_eV": 0.15, "reference_sites_in_r²SCAN": [{"share": 0.33, "neighbours": "6 La at 2.73 Å", "Bader_charge_e": -1.44, "shift_from_the_mean_eV": -0.27}, {"is_this_atom's": true, "share": 0.67, "neighbours": "4 La at 2.37 to 2.45 Å", "Bader_charge_e": -1.37, "shift_from_the_mean_eV": 0.13}]}], "structure_in_r²SCAN": {"shape": "One O lies between the sites, with 4 La at 2.31 to 2.54 Å and 2 O at 2.90 to 2.93 Å. One Ge lies 0.51 Å from a 7-fold site of La, with 4 O at 1.78 to 1.80 Å. A 6-fold site of O is empty, 2.26 Å from the O and 2.97 Å from the Ge. A 4-fold site of O is empty, 1.13 Å from the O and 5.68 Å from the Ge. The two empty sites are 3.14 Å apart. Those two atoms are 4.74 Å apart. Of the host's other atoms, these have drawn together: La–O from 3.68 to 2.90 Å and La–O from 3.68 to 2.90 Å. Of the host's other atoms, these have drawn apart: La–O from 2.45 to 3.60 Å and La–O from 2.45 to 3.40 Å. The empty site of O is of kind 1 of 2, which has 6 La at 2.73 Å in the perfect crystal. The empty site of O is of kind 2 of 2, which has 4 La at 2.37 to 2.45 Å in the perfect crystal.", "largest_force_eV_per_Å": 0.03, "nearest_and_most_shifted_atoms": {"columns": "atom, x, y and z (Å from the defect's middle), Bader charge (e), and initial-state shift (eV; Ge 2p, La 3d and O 1s) from its own site in the perfect crystal, or for one of the defect's own atoms from its reference", "rows": ["O1 -1.262 -0.200 -0.770 -1.39 +0.28", "Ge2 2.329 -0.294 2.320 +2.37 +0.10", "O3 2.250 1.378 1.714 -1.35 +1.26", "O4 0.844 -1.145 1.823 -1.35 +1.25", "O5 3.890 -1.158 2.203 -1.34 +1.20", "O6 2.249 -0.206 4.119 -1.38 +1.22", "La7 -1.664 2.049 -1.130 +2.07 +0.20", "La8 0.601 -1.609 -1.026 +2.11 +0.28", "La9 -3.449 -1.443 -1.123 +2.10 +0.56", "La10 -1.571 -0.416 1.744 +2.11 +0.40", "O11 -3.299 -1.362 -3.526 -1.37 +0.38", "La12 -1.479 -0.327 -4.542 +2.09 +0.34", "O13 0.368 -1.382 -3.505 -1.38 +0.31", "O14 -1.573 1.836 -3.527 -1.37 +0.47", "La15 0.450 3.142 1.804 +2.09 +0.58", "La16 2.624 1.967 -1.104 +2.11 +0.34", "O17 0.543 3.000 4.168 -1.37 +0.47", "La18 -1.493 1.842 4.865 +2.12 +0.54"]}, "references": {"Ge_La(+1)": "One Ge lies 0.79 Å from a 7-fold site of La, with 4 O at 1.77 to 1.82 Å."}, "primitive_cell_Å": ["3.9352 0.0000 0.0000", "-1.9676 3.4080 0.0000", "0.0000 0.0000 6.1270"], "supercell_matrix": [[2, 4, 0], [2, -2, 0], [-1, -2, -2]], "nearest_image_Å": 13.6}, "run_times": ["r²SCAN relaxation in VASP, with core levels and a triplet's single point, 2 runs (119 to 120 atoms): 2,466 to 2,522 s each on 16 vCPUs (AMD EPYC).", "r²SCAN relaxation of the perfect cell in VASP, with core levels (120 atoms): 924 s on 16 vCPUs (AMD EPYC).", "r²SCAN single point in VASP, for Bader charges, with no result: 3,294 s on 16 vCPUs (AMD EPYC).", "r²SCAN single point in VASP, and its Bader charges in critic2 (120 atoms): 334 s on 32 vCPUs (AMD EPYC).", "r²SCAN single point in VASP, and its Bader charges in critic2, 2 runs (119 to 120 atoms): 813 to 973 s each on 16 vCPUs (AMD EPYC).", "r²SCAN single points without a core hole and with each, in VASP, from a semilocal warm-up, 3 runs (119 to 120 atoms): 2,161 to 2,871 s each on 16 vCPUs (AMD EPYC).", "HSE06 single point without a core hole, in VASP, from a semilocal warm-up, 3 runs (119 to 120 atoms): 1,653 to 2,046 s each on 16 vCPUs (AMD EPYC, Intel Xeon).", "HSE06 single point with a core hole, in VASP, from a semilocal warm-up, 5 runs (119 to 120 atoms): 1,311 to 2,640 s each on 16 vCPUs (AMD EPYC).", "PBEsol single points without a core hole and with each, in VASP, from a semilocal warm-up, 3 runs (119 to 120 atoms): 292 to 1,022 s each on 16 vCPUs (AMD EPYC, Intel Xeon).", "PBEsol single point without a core hole, in VASP, from a semilocal warm-up (120 atoms): 240 s on 16 vCPUs (AMD EPYC)."]}